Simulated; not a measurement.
{"title": "Diffusion of Cr through Ru₂Al₃, by Ru vacancies", "series": ["Cr in intermetallic compounds, on a host atom's site", "Guests in Ru₂Al₃, on the Ru site"], "method": "Plane-wave PAW DFT in our DFT code, in a neutral periodic cell of the ideal crystal, of fixed size, at 0 K, with no zero-point energy or spin–orbit coupling. The learned potential PET-MAD-S 1.6 proposed starting structures, and gives none of the values. r²SCAN relaxed them with quicker settings: a 2×2×2 k-mesh, a smearing of 0.2 eV, coarser grids, larger cores for a host's late metals, and plane waves that fade out around 390 eV. r²SCAN's energies are single points at those structures, on a 5×5×5 mesh (interpolated from a coarser one) with that cutoff at 510 eV and a search for lower electronic and magnetic states, and are extrapolated from a smearing of 0.1 eV to none. PBEsol, RPBE and optB86b-vdW gave single points on the coarse mesh, with spin only where r²SCAN has moments and with those structures stretched to each one's own lattice, and take r²SCAN's correction for the mesh.", "search": "The potential found 25 forms and tried 113 paths between them. r²SCAN then made 20 relaxations, screened the saddles that could matter by single points, and made 13 climbing-image elastic bands, from bent starts. No saddle's vibrations were calculated. The search allows one vacancy, within 5.5 Å of the guest, and at most one host atom on a wrong site, so it leaves out clusters of vacancies. This is diffusion through the perfect lattice, while in a real film grain boundaries are often much faster.", "definitions": "The migration barrier is the highest saddle of the lowest path found on which the guest can travel without end, over the defect's lowest form. The pair has to travel as a whole, so the vacancy must also get round the guest, or leave it and come back. A binding energy is positive where the two attract. The activation energies are the highest saddle over the lone guest on its site, with and without the cost of making the vacancy, and hold at low temperature while few guests are paired. But where a vacancy costs less than the binding energy, most guests on these sites are paired in equilibrium, so the one with equilibrium vacancies counts from the pair, and equals the migration barrier. Clusters aren't allowed for. A guest that prefers another sort of site has to pay that difference too. A removed host atom goes to a reservoir at either of two limits. Each is where the host meets that pure element (hexagonal close-packed Ru; face-centred cubic Al) or, if that comes first, where the other element's vacancies cost nothing. Each method has its own limits, which are named as in r²SCAN. These are outer bounds, which ignore antisites, the host's other compounds and any that the guest would form. A relaxation volume is by how much the defect would swell the crystal at a fixed shape (which the bulk modulus also assumes), and directions are on the conventional cell's three axes.", "known_errors": "Against measurements, the main method's activation energies with equilibrium vacancies, taken at a pure element's chemical potential or midway between the two and not at these records' narrower limits, were 51% off on average (2.25 eV, and at worst 101% too high, for Mo in MoSi₂) for 10 cases in TiC, ZrC, NbC, NiAl, MoSi₂, TiSi₂, CoSi₂ and TiN, and 9 were too high. That misses our mark for the values. The other functionals erred alike. The cell's size and the search's limits explain a part. The rest, which wasn't tested, is probably that real samples are off stoichiometry, and diffuse by clusters of defects or along boundaries. So diffusion in a real film may be many decades faster. The barrier wasn't checked apart from the other terms. In tests, a final mesh 1.6 times as dense moved 9 barriers by 0.01 eV on average (0.4% of their size, and 0.03 eV at most), and 21 vacancies' formation energies by 0.03 eV on average (1.4% of their size, and 0.13 eV at most). Cells of twice the size moved 14 barriers by 0.09 eV on average (3.0% of their size, and 0.39 eV at most), and 12 vacancies' formation energies by 0.07 eV on average (2.3% of their size, and 0.29 eV at most). VASP in our DFT code's place moved 7 barriers by 0.01 eV on average (0.3% of their size, and 0.02 eV at most), and 4 vacancies' formation energies by 0.01 eV on average (0.3% of their size, and 0.02 eV at most). The search can miss a lower path or form. Of 53 routes that a test searched again, twice as hard and with other potentials, 4 ended with a saddle or a resting form over 0.1 eV lower, and 2 with one that much higher, by up to 23% of the barrier. Binding energies are less sure in proportion. The denser mesh moved 7 of them by 0.03 eV on average (9% of their size, and 0.06 eV at most), and the larger cells moved 10 by 0.04 eV (10%, and 0.14 eV at most).", "doubts": ["Some of these results are doubtful; see the notes after them."], "host": {"name": "Ru₂Al₃", "structure": "Os₂Al₃ type", "space_group": "I4/mmm (139)", "r²SCAN lattice constants, Å": [3.077, 3.077, 14.287], "r²SCAN bulk modulus, GPa": 194, "supercell": "125 sites, at least 13.01 Å from their images", "formation energy, eV per atom": {"r²SCAN": -0.77, "PBEsol": -0.67, "RPBE": -0.67, "optB86b-vdW": -0.67}, "r²SCAN mean Bader charges, e": {"Ru": -2.96, "Al": 1.98}, "r²SCAN chemical potentials, in eV from the pure elements'": {"Ru-rich": {"Ru": 0.0, "Al": -1.28}, "Al-rich": {"Ru": -1.92, "Al": 0.0}}}, "values": {"migration barrier, eV": {"r²SCAN": 3.11, "PBEsol": 3.11, "RPBE": 2.86, "optB86b-vdW": 2.99}, "vacancy's formation energy, eV": {"against pure Ru": {"r²SCAN": 2.63, "PBEsol": 2.42, "RPBE": 2.33, "optB86b-vdW": 2.38}, "Ru-rich": {"r²SCAN": 2.63, "PBEsol": 2.42, "RPBE": 2.33, "optB86b-vdW": 2.38}, "Al-rich": {"r²SCAN": 0.71, "PBEsol": 0.74, "RPBE": 0.64, "optB86b-vdW": 0.71}}, "activation energy with equilibrium vacancies, eV": {"Ru-rich": {"r²SCAN": 5.71, "PBEsol": 5.51, "RPBE": 5.17, "optB86b-vdW": 5.34}, "Al-rich": {"r²SCAN": 3.8, "PBEsol": 3.83, "RPBE": 3.49, "optB86b-vdW": 3.67}}, "binding energy of the lowest pair, eV": {"r²SCAN": 0.03, "PBEsol": 0.02, "RPBE": 0.02, "optB86b-vdW": 0.03}, "activation energy at a fixed concentration of vacancies, eV": {"r²SCAN": 3.08, "PBEsol": 3.09, "RPBE": 2.84, "optB86b-vdW": 2.97}, "r²SCAN binding energy of a pair 4.66 Å apart, eV": 0.03, "the path's highest hop that moves the guest": {"in which": "the guest moves 3.19 Å", "its top over the lowest pair, eV": {"r²SCAN": 2.73, "PBEsol": 2.81, "RPBE": 2.59, "optB86b-vdW": 2.7}}, "directions": "That barrier is for travel within the (0 0 1) plane or any equivalent. A vacancy that goes further than 5.5 Å from the guest wasn't tried, and might open more directions at that barrier.", "migration barrier in all three dimensions (an upper bound), eV": {"r²SCAN": 6.78, "PBEsol": 6.47, "RPBE": 6.14, "optB86b-vdW": 6.23}, "agreement": "r²SCAN, PBEsol, RPBE and optB86b-vdW put the migration barrier from 2.86 to 3.11 eV, a spread of 8% of r²SCAN's value."}, "rates": {"about": "Each is log₁₀ of a rate in s⁻¹, as ν exp(−E/kT) with that functional's energy. ν is 3.9 THz, the frequency in a sine-shaped well of the limiting hop's r²SCAN height, length and mass. That leaves out the entropy and the number of equivalent hops, which can add two or more decades, and an error of 0.1 eV is 0.75 decades at 400 °C.", "one pair's passages over the highest saddle": {"100 °C": {"r²SCAN": -29.4, "PBEsol": -29.5, "RPBE": -26.1, "optB86b-vdW": -27.8}, "400 °C": {"r²SCAN": -10.7, "PBEsol": -10.7, "RPBE": -8.8, "optB86b-vdW": -9.8}, "800 °C": {"r²SCAN": -2.0, "PBEsol": -2.0, "RPBE": -0.9, "optB86b-vdW": -1.5}}}, "the lowest form, in r²SCAN": {"form": "The guest is on a site of Ru, 0.17 Å from its centre. Empty site: Ru (4.8 Å from the guest).", "guest's nearest atoms' distances, Å": {"Al": [2.56, 2.6, 2.61, 2.61, 2.66, 2.67, 2.67, 2.69, 3.14], "Ru": [2.81, 3.0, 3.0, 3.04, 3.04]}, "guest's Bader charge, e": -0.05, "guest's Bader volume, Å³": 14.2, "guest's moment, μB": 2.94, "relaxation volume, Å³": 0.4, "atoms around the guest (x y z from it, Å)": "Al -1.56 1.56 1.31; Al 1.51 -1.51 1.48; Al 1.50 1.56 1.46; Al -1.56 -1.50 1.46; Al 1.61 -1.61 -1.39; Al 1.60 1.61 -1.40; Al -1.61 -1.60 -1.40; Al -1.61 1.61 -1.43; Ru 0.00 0.00 -2.81; Ru 3.00 0.02 0.18; Ru -0.02 -3.00 0.18; Ru -3.04 0.01 0.11; Ru -0.01 3.04 0.11; Al -0.08 0.08 3.14"}, "the highest saddle, in r²SCAN": {"on a hop in which": "an atom of Ru moves 3.06 Å", "that atom's nearest atoms' distances, Å": {"Al": [2.33, 2.34, 2.43, 2.43]}, "guest's nearest atoms' distances, Å": {"Al": [2.63, 2.63, 2.66, 2.66, 2.66, 2.66, 2.69, 2.69, 3.08], "Ru": [2.92, 3.07, 3.07, 3.07, 3.2]}, "guest's Bader charge, e": 0.04, "guest's Bader volume, Å³": 14.7, "guest's moment, μB": 3.06, "relaxation volume, Å³": 6.6, "atoms around the guest (x y z from it, Å)": "Al -1.58 1.48 1.50; Al 1.58 1.48 1.50; Al 1.53 -1.60 1.47; Al -1.53 -1.60 1.47; Al -1.80 1.53 -1.22; Al 1.80 1.53 -1.22; Al -1.64 -1.67 -1.34; Al 1.64 -1.67 -1.34; Ru 0.00 2.92 0.14; Ru 0.00 -3.07 0.15; Ru 3.06 -0.09 0.21; Ru -3.07 -0.09 0.21; Al 0.00 -0.06 3.08; Ru 0.00 1.47 -2.85"}, "path": {"about": "Energies here are r²SCAN's with the quicker settings, over form A, which is the lowest with the final ones. These hops can be repeated without end, and each round advances the guest by 3.08 Å along [0 1 0] on average.", "forms": {"A": {"energy, eV": 0.0, "form": "The guest is on a site of Ru, 0.17 Å from its centre. Empty site: Ru (4.8 Å from the guest)."}, "B": {"energy, eV": 0.05, "form": "The guest is on a site of Ru, 0.13 Å from its centre. Empty site: Ru (2.9 Å from the guest)."}, "C": {"energy, eV": 0.09, "form": "The guest is on a site of Ru, 0.13 Å from its centre. Empty site: Ru (4.2 Å from the guest)."}, "D": {"energy, eV": 0.1, "form": "The guest is on a site of Ru, 0.14 Å from its centre. Empty site: Ru (3.1 Å from the guest)."}}, "hops": [{"from": "B", "to": "C", "in which": "an atom of Ru moves 3.06 Å", "top, eV": 3.03}, {"from": "C", "to": "D", "in which": "an atom of Ru moves 3.01 Å", "top, eV": 2.24}, {"from": "D", "to": "D", "in which": "the guest moves 3.19 Å", "top, eV": 2.68}, {"from": "D", "to": "C", "in which": "an atom of Ru moves 3.01 Å", "top, eV": 2.24}, {"from": "C", "to": "B", "in which": "an atom of Ru moves 3.06 Å", "top, eV": 3.03}]}, "notes_on_the_results": {"doubts": ["A host atom's hop limits the path, and atoms can take wrong sites well under its top. Cycles with two host atoms on wrong sites weren't tried, so the barrier is an upper bound."]}, "run_times": ["r²SCAN relaxation of the perfect supercell, in our DFT code (125 atoms): 48 s on 16 vCPUs (AMD EPYC).", "r²SCAN single points at the full cutoff, on the fine mesh with a search for lower electronic states, and on the coarse mesh, in our DFT code, 9 runs (124 to 125 atoms): 28 to 39 s each on one H100.", "single points in PBEsol, RPBE, optB86b-vdW, in our DFT code, 4 runs (124 to 125 atoms): 11 to 120 s each on one H100.", "relaxations of a reference crystal or molecule in each functional, in our DFT code, 8 runs (1 to 5 atoms): 6 to 80 s each on 8 vCPUs (AMD EPYC, AMD EPYC 9755, Intel Xeon).", "a search for forms and paths with the learned potential PET-MAD-S 1.6, which only proposes structures (124 atoms): 1,755 s on 8 vCPUs (Intel Xeon).", "a stretch of the search for the lowest path, which is many r²SCAN relaxations and elastic bands, in our DFT code (124 atoms): 686 s on one H100.", "a search for single sites' forms with the learned potential PET-MAD-S 1.6, which only proposes structures, 2 runs (124 to 125 atoms): 135 to 248 s each on 4 vCPUs (AMD EPYC, Intel Xeon).", "r²SCAN relaxations of one site, in our DFT code, 2 runs (124 to 125 atoms): 99 to 277 s each on 8 vCPUs (AMD EPYC, AMD EPYC 9755)."]}